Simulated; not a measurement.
{"formula": "CuV2O6", "space_group": "C2/m", "property": "electronic permittivity and Born charges", "method": {"name": "HSE06 perturbation theory, with the ions held, on the structure from r²SCAN, in its magnetic order", "program": "dft", "known_error": "In our tests of HSE06 on 15 magnetic insulators, beside four in which it gave no value or didn't finish, the electronic permittivity was typically 6% from the measured one, and no crystal's mean error was much over 10%, except in two compounds of Eu, whose values were 20 and 51% too high."}, "notes": ["The indices and the reflectance, at normal incidence, hold well below the gap and above the vibrations, and the polarisability is by Clausius and Mossotti's relation. A single permittivity is a mean over directions, and the single index and the reflectance follow from the mean electronic permittivity. The principal indices are listed lowest first, and the birefringence is their spread.", "Tensors have x along a and y in the plane of a and b, and a Born tensor is that of the atom at its site's listed position, with a row for each direction of the field. An element's sites are numbered in the structure's order.", "The structure's stability wasn't tested in HSE06.", "The remaining notes are on the crystal's structure and ground state.", "r²SCAN can choose the wrong magnetic order, or give one to a crystal that really has none."], "caution": "Some of these results are doubtful; see the notes after them.", "structure": {"cell": {"a": 9.199, "b": 3.502, "c": 6.507, "beta": 109.02}, "sites": [["Cu", "2a", 0, 0, 0], ["V", "4i", 0.1986, 0, 0.6646], ["O", "4i", 0.0372, 0, 0.7337], ["O", "4i", 0.3033, 0, 0.4278], ["O", "4i", 0.3464, 0, 0.892]], "relaxed_in": "r²SCAN", "starting_structure": "a calculated one from the Open Quantum Materials Database"}, "values": {"electronic_permittivity": 5.13, "refractive_index": 2.26, "principal_refractive_indices": [2.149, 2.299, 2.34], "birefringence": 0.19, "reflectance_below_the_gap": 0.15, "electronic_polarisability_Å3_per_formula_unit": 13.7, "electronic_permittivity_tensor": [[5.42, 0, -0.21], [0, 5.28, 0], [-0.21, 0, 4.67]], "born_charges_e": [{"site": "Cu", "mean": 2.63, "tensor": [[3.09, 0, -1.06], [0, 2.07, 0], [0.26, 0, 2.72]]}, {"site": "V", "mean": 5.16, "tensor": [[5.26, 0, 0.58], [0, 6.25, 0], [-0.46, 0, 3.98]]}, {"site": "O1", "mean": -2.0, "tensor": [[-3.7, 0, 0.86], [0, -0.87, 0], [0.83, 0, -1.42]]}, {"site": "O2", "mean": -2.69, "tensor": [[-1.23, 0, 0.52], [0, -5.23, 0], [0.79, 0, -1.61]]}, {"site": "O3", "mean": -1.79, "tensor": [[-1.87, 0, -1.43], [0, -1.18, 0], [-1.29, 0, -2.31]]}]}, "ground_state": {"method": "r²SCAN", "program": "dft", "energy_above_hull_meV_per_atom": 8, "magnetic_order": "antiferromagnetic"}, "notes_on_the_results": {"notes": ["Where the gap without exact exchange is narrow or closed, as it is here, HSE06's electronic permittivity can be far off.", "The remaining notes are on the crystal's structure and ground state.", "The crystal lies 8 meV per atom above another structure of this formula, one from the Materials Project in space group P-1.", "Without a U, the gap in r²SCAN of a compound with moments on an open d shell can be several times too narrow."]}, "run_times": {"this_property": ["HSE06 single point (18 atoms, 36 k-points, spin-polarised): 36 s on 16 vCPUs (AMD EPYC).", "HSE06 DFPT permittivity and Born charges with their ground state (18 atoms, 36 k-points, spin-polarised): 16 min on 32 vCPUs (AMD EPYC).", "Together these used 8.6 vCPU-hours."]}}